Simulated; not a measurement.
{"formula": "BiCrS2", "space_group": "R-3m", "property": "electric field gradients and quadrupole couplings", "method": {"name": "r²SCAN", "program": "dft", "known_error": "In our tests on 74 crystals, none a known magnet or with a U, 83 quadrupole couplings lay typically 10% from the measured ones, but small ones can be far off, and in four salts with nearly degenerate d orbitals Fe's Mössbauer splittings were mostly 1.6 to 3 times too large."}, "notes": ["The gradients are for atoms at rest. Vzz is the tensor's principal value of largest size. A coupling is the size of eQVzz/h, for the isotope's tabulated quadrupole moment Q (Stone, IAEA, INDC(NDS)-0833, 2021, and for Bi arXiv:2503.19488). The gradients are calculated with harder PAW data than usual, which can change the gradients at elements other than Bi by about a tenth.", "Spin–orbit coupling is left out, which can move the gradients at and beside Bi. In our tests it moved some heavy elements' by next to nothing, and Bi's in Bi₂Se₃ by over half.", "The gradients are those of the magnetic state, whose order, uneven filling of the orbitals or slight distortion can give a site a gradient or an asymmetry that the structure's symmetry forbids. Where it makes a site's atoms differ, the largest is given. An NQR line leaves out the hyperfine field of that order, which would split it.", "The remaining notes are on the crystal's structure and ground state.", "Without a U, r²SCAN can turn an insulating sulfide or selenide with moments into a metal, as r²SCAN did GaV₄S₈ in our tests, though most such metals had no gap in HSE06 either.", "r²SCAN can give a metal moments that are too large, or that the real one lacks, and can choose the wrong order."], "caution": "Some of these results are doubtful; see the notes after them.", "values": {"sites": {"Bi": {"Vzz_1e21_V_per_m2": 69.2, "asymmetry": 0.0, "Vzz_axis": "along c (towards a neighbouring S)", "isotope": "209Bi", "quadrupole_coupling_size_MHz": 706, "highest_NQR_line_MHz": 118}, "Cr": {"Vzz_1e21_V_per_m2": 1.16, "asymmetry": 0.0, "isotope": "53Cr", "quadrupole_coupling_size_MHz": 4.22, "highest_NQR_line_MHz": 2.11}, "S": {"Vzz_1e21_V_per_m2": 4.07, "asymmetry": 0.0, "isotope": "33S", "quadrupole_coupling_size_MHz": 6.83, "highest_NQR_line_MHz": 3.42}}}, "structure": {"cell": {"a": 3.52, "c": 24.515}, "sites": [["Bi", "3a", 0, 0, 0], ["Cr", "3b", 0, 0, 0.5], ["S", "6c", 0, 0, 0.1144]], "relaxed_in": "r²SCAN", "starting_structure": "a calculated one from the Alexandria database"}, "ground_state": {"method": "r²SCAN", "program": "dft", "energy_above_hull_meV_per_atom": 0, "magnetic_order": "antiferromagnetic"}, "notes_on_the_results": {"notes": ["By Löwdin's projections, Bi's p orbital along the axis of Vzz holds 0.69 electrons, and the two across it 1.03 each on average. These counts move charge from anions to cations, so they compare only between sites with like neighbours, and to about 0.03 electron. In our tests such counts followed large changes of a gradient, but not always those of about 10%.", "At Cr and S, a coarser mesh of k-points may change the gradient by up to a quarter, or by 0.04 × 10²¹ V/m² where it is small."]}, "run_times": {"this_property": ["r²SCAN single point with electric field gradients, 2 runs (8 atoms, spin-polarised, 800 eV cutoff): 43 s (1,323 k-points) and 74 s (2,704 k-points) on 16 vCPUs (AMD EPYC).", "r²SCAN single point (8 atoms, 1,568 k-points, spin-polarised): 35 s on 16 vCPUs (AMD EPYC).", "Together these used 41 vCPU-minutes."]}}